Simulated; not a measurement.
{"formula": "Co5Ga3", "space_group": "Cmmm", "property": "plasma frequency and Fermi velocity", "method": {"name": "r²SCAN", "program": "The DFT code and BoltzTraP2 26.3.1", "known_error": "In our tests on 28 metals, its plasma frequencies missed the measured ones by 13% in the median and were mostly too high, most of all in the magnets Fe and FeSn, at 1.7 and 2.6 times the measured."}, "notes": ["BoltzTraP2 interpolated the bands from 2389 irreducible k-points. The sums over the Fermi surface are at 300 K, without spin–orbit coupling. The plasma frequency is Drude's, unscreened. All electrons are taken to have one mean free path λ, which isn't calculated. Correlations that make electrons heavier are left out.", "These are the figures of the magnetic order that is given, and can change much with that order.", "The remaining notes are on the crystal's structure and ground state.", "r²SCAN puts the magnetic metals Cr, Fe and Co too low in energy beside many of their compounds, so one that has been made can seem unstable, most of all where that element is among its competing phases.", "r²SCAN can give a metal moments that are too large, or that the real one lacks, and can choose the wrong order."], "structure": {"cell": {"a": 5.695, "b": 8.074, "c": 4.028}, "sites": [["Co", "2a", 0, 0, 0], ["Co", "4e", 0.25, 0.25, 0], ["Co", "4h", 0.2449, 0, 0.5], ["Ga", "2b", 0.5, 0, 0], ["Ga", "4j", 0, 0.2472, 0.5]], "relaxed_in": "r²SCAN", "starting_structure": "a calculated one from the Alexandria database"}, "values": {"plasma_frequency_eV": 4.76, "rms_fermi_velocity_1e5_m_per_s": 6.3, "resistivity_times_mean_free_path_1e-16_ohm_m2": 15.4, "lowest_plasma_frequency_eV": 4.44, "highest_plasma_frequency_eV": 5.03, "resistivity_times_mean_free_path_along_best_axis_1e-16_ohm_m2": 14.3, "resistivity_times_mean_free_path_along_worst_axis_1e-16_ohm_m2": 17.2, "spin_polarisation_of_current_percent": 97}, "ground_state": {"method": "r²SCAN", "program": "dft", "energy_above_hull_meV_per_atom": 4, "magnetic_order": "ferromagnetic"}, "notes_on_the_results": {"notes": ["The plasma frequency is 5.03 eV along c, 4.78 along a and 4.44 along b, with a root mean square of 4.76.", "The resistivity times λ is 14.3 × 10⁻¹⁶ Ω m² along c, 14.9 along a and 17.2 along b, with a harmonic mean of 15.4.", "The mean plasma frequency is 4.72 eV for the majority spin and 0.54 eV for the minority spin, which add in squares. In these sums the two spins have 0.19 and 0.06 states per eV and atom, with root-mean-square velocities of 7.15 and 1.48 × 10⁵ m/s. With one relaxation time, the current's spin polarisation is 97%, in favour of the majority spin."]}, "run_times": {"this_property": ["r²SCAN single point with band energies, 11 runs (8 atoms, 864 k-points, spin-polarised): from 16 s (bands at 144 k-points) to 27 s (bands at 597 k-points) on 16 vCPUs (AMD EPYC), summing to 3.8 min.", "BoltzTraP2, band interpolation and Boltzmann transport, 4 runs (8 atoms): from 24 s (14 bands, 347 irreducible k-points) to 50 s (14 bands, 2,389 irreducible k-points) on 4 vCPUs (Intel Xeon), summing to 2.1 min.", "Together these used 70 vCPU-minutes."]}}